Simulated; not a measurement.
{"formula": "K6Ti2O7", "space_group": "P2_1/c", "property": "electric field gradients and quadrupole couplings", "method": {"name": "r²SCAN", "program": "dft", "known_error": "In our tests on 74 crystals, 83 quadrupole couplings of various elements lay typically 10% from the measured ones, and within 25% four times in five, though small ones can be far off."}, "notes": ["The gradients are for atoms at rest. Vzz is the tensor's principal value of largest size. A coupling is the size of eQVzz/h, for the isotope's tabulated quadrupole moment Q (Stone, IAEA, INDC(NDS)-0833, 2021). A site's number counts its element's sites in the structure's order.", "The remaining notes are on the crystal's structure and ground state.", "In a wide-gap oxide of Ti, V, Nb, Ta, Mo or W, the gap in r²SCAN is typically 0 to 15% below the measured edge of absorption, by our tests."], "caution": "Some of these results are doubtful; see the notes after them.", "values": {"sites": {"K1": {"Vzz_1e21_V_per_m2": -1.14, "asymmetry": 0.46, "isotope": "39K", "quadrupole_coupling_size_MHz": 1.66, "highest_NQR_line_MHz": 0.861}, "K2": {"Vzz_1e21_V_per_m2": 1.36, "asymmetry": 0.71, "isotope": "39K", "quadrupole_coupling_size_MHz": 1.98, "highest_NQR_line_MHz": 1.07}, "K3": {"Vzz_1e21_V_per_m2": -1.66, "asymmetry": 0.25, "isotope": "39K", "quadrupole_coupling_size_MHz": 2.42, "highest_NQR_line_MHz": 1.23}, "Ti": {"Vzz_1e21_V_per_m2": 3.23, "asymmetry": 0.26, "Vzz_axis": "at 58° to its shortest bond (to O)", "isotope": "49Ti", "quadrupole_coupling_size_MHz": 19.3, "highest_NQR_line_MHz": 4.11}, "O1": {"Vzz_1e21_V_per_m2": 1.22, "asymmetry": 0.11, "isotope": "17O", "quadrupole_coupling_size_MHz": 0.757, "highest_NQR_line_MHz": 0.226}, "O2": {"Vzz_1e21_V_per_m2": 1.98, "asymmetry": 0.38, "isotope": "17O", "quadrupole_coupling_size_MHz": 1.23, "highest_NQR_line_MHz": 0.359}, "O3": {"Vzz_1e21_V_per_m2": 1.85, "asymmetry": 0.44, "isotope": "17O", "quadrupole_coupling_size_MHz": 1.15, "highest_NQR_line_MHz": 0.332}, "O4": {"Vzz_1e21_V_per_m2": 1.84, "asymmetry": 0.96, "isotope": "17O", "quadrupole_coupling_size_MHz": 1.14, "highest_NQR_line_MHz": 0.303}}}, "structure": {"cell": {"a": 6.554, "b": 9.266, "c": 11.287, "beta": 123.37}, "sites": [["K", "4e", 0.09, 0.2047, 0.2187], ["K", "4e", 0.2949, 0.5261, 0.0455], ["K", "4e", 0.4427, 0.1563, 0.0669], ["Ti", "4e", 0.1913, 0.6447, 0.6337], ["O", "2a", 0, 0, 0], ["O", "4e", -0.0013, 0.6985, 0.0726], ["O", "4e", 0.2618, 0.5969, 0.8065], ["O", "4e", 0.4654, 0.6748, 0.6356]], "relaxed_in": "r²SCAN", "starting_structure": "a measured one from the Crystallography Open Database"}, "ground_state": {"method": "r²SCAN", "program": "dft", "energy_above_hull_meV_per_atom": 3, "magnetic_order": "none"}, "notes_on_the_results": {"notes": ["Where the asymmetry is near 1, Vzz's sign and axis say little."]}, "run_times": {"this_property": ["r²SCAN single point with electric field gradients (30 atoms, 72 k-points): 9 s on 16 vCPUs (AMD EPYC)."]}}